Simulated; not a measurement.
{"film": "amorphous In–Ga oxide (In:Ga = 3:1)", "defect": "an added water molecule", "series": "Water molecules in amorphous In–Ga oxide (In:Ga = 3:1), from site to site", "method": "Plane-wave PAW DFT in our DFT code, at the one k-point (¼, ¼, ¼) and at the film's own fixed lattice. r²SCAN found the structures, with the middle of a smooth cutoff at 330 eV in the searches and then at 540 eV. HSE06, DD-PBE0 and HISS are single points at those structures, at 510 eV. DD-PBE0 has 1/ε∞ = 0.255 of exact exchange, by the film's calculated ε∞, and HISS is a double range-separated hybrid. An even number of electrons was relaxed without spin, and then tested for a lower magnetic state in r²SCAN, but not in the hybrids. \"HSE06, relaxed\" is no single point, but has each structure converged again in HSE06. At each charge DFT relaxed starting structures about the site. Where a first round of those gave a form of the wanted sort, with an even number of electrons, a learned potential proposed more. The lowest form of that sort was taken, which needn't be the lowest in the cell. Where hops were searched, it then settled, step by step, into any lower minimum that it reaches with its charge kept, either over less than 0.2 eV or, if that minimum is no hop away, by a way no higher than its lowest hop. The film wasn't annealed about it. Only the neutral molecule was searched, whole or split into two hydroxyls. For those, each H in turn was also tried on every O within 6 Å of the chosen one, so they needn't be neighbours. The first starts lay within about 3.5 Å of the chosen O, and were followed wherever they relaxed to. No dispersion correction was added, which would lower a molecule's energy in the film. Its turning and rattling are treated as harmonic vibrations, which is crude in a wide void. A formation energy counts from the free molecule at rest. The edges are from a 2×2×2 mesh through Γ. Electrons that spread over more than a quarter of the atoms are the band's, and give no value. Atoms' charges and spins, lengths and harmonic wavenumbers are r²SCAN's, the last with all but the defect's own atoms held. A free energy adds the ideal gases, those atoms' modes and an O₂'s spin states, less the chosen O's three modes for each O of the film that those atoms include or replace, and no other change in the film's vibrations or edges. To see whether the glass itself had relaxed, each of r²SCAN's forms was undone and relaxed, which can miss a gain. A form one hop away wasn't, and may include one. It's the end of a hop that was recorded, and others may end lower. In, Ga and Zn count as bonded to O, F or N within 2.65, 2.35 and 2.5 Å, and to Cl within 0.35 more. Two anions are bonded within 2.1 Å, or 2.3 with Cl. A metal's count of O leaves out an added O₂. Its bond to O is broken or made if it passes that length by 0.15 Å on both sides. Coordinates are in Å from the middle of the defect's anions, or from the O that has most of a lone hole, as are a form's distances to the chosen site and to other forms. The film's change leaves out any atom that is added or taken out, with its bonds.", "film's_making": "The film is modelled by 8 cubic, periodic and stoichiometric cells of 180 atoms, with no surface and no hydrogen of their own. A learned potential cooled each from a melt, at 10 K/ps from 1,900 to 700 K, at no pressure. r²SCAN relaxed the cells to zero pressure, though a cube keeps a shear stress of about 1 GPa, and aged them: it put a vacancy (neutral, and +2) or a proton at each O, or a hydride beside each metal atom, relaxed, undid that and relaxed again, and kept any form that was over 0.04 eV lower with no O–O or metal–metal bond. A wider search can still find lower ones. A sputtered or ALD film isn't made so, and its structure may differ.", "known_errors": "At 30 sites of ten such defects in three compositions, r²SCAN's search was repeated with up to twice the starts and other random shakes. Of their 55 forms, 51 kept their energy within 0.05 eV. The other four differed by 0.3 to 0.5 eV (20 to 35% of r²SCAN's mean gap), two each way, so a search can miss a lower form. In cells four times as large, relaxed again in r²SCAN at the lower cutoff and with no new search, 55 formation energies moved by 0.13 eV, and 39 levels by 0.12 (root mean squares; both about 9% of that gap). Those of charged added O, of two holes and of two trapped electrons moved by up to 0.5. At the same structures, 16 r²SCAN levels differed in VASP by 0.04 eV, and 47 formation energies by 0.08 (root mean squares; 3 and 6% of that gap).", "lab_check": "No energy or level of this defect in an amorphous film was compared with a measurement, so those and their trends with composition are unchecked. In crystals, the enthalpies of making Zn(OH)₂, GaOOH and In(OH)₃ from their metals' oxides and water vapour were compared with measured ones, at 298 K and with r²SCAN's harmonic modes. HSE06's were 20% off (0.14 eV for each H₂O; a root mean square), within our bar of 0.2 eV, DD-PBE0's 19%, HISS's 18% and r²SCAN's 6%. HSE06's changes between metals were off by 97% of the measured changes (0.2 eV), which misses our bar of 50%, mostly as it binds GaOOH's water too weakly. The other hybrids' were about as far off, and r²SCAN's by 25%.", "cell": {"atoms": "In54 Ga18 O108", "side_Å": 13.35, "film's_density_g/cm³": 6.51}, "site": "cell 3, site 104, an O that was chosen beside its cell's widest void", "cell's_gap_eV": {"r²SCAN": 1.28, "HSE06": 2.26, "DD-PBE0": 3.0, "HISS": 3.2, "HSE06, relaxed": 2.31}, "charges": [{"charge": "0", "starting_structures": "176", "it_is": "two hydroxyls", "its_anions": [{"atom": "O", "its_metals_(and_how_many_O_each_has)": "In at 2.17 Å (5 O), In at 2.21 Å (5 O), In at 2.23 Å (6 O)", "Bader_charge_e": -1.3}, {"atom": "O", "its_metals_(and_how_many_O_each_has)": "Ga at 1.86 Å (4 O), Ga at 2.17 Å (5 O)", "Bader_charge_e": -1.3}], "hydrogen": [{"nearest_O_Å": 0.982, "next_O_Å": 1.72, "between_those_O_Å": 2.7, "nearest_O's_metals": "Ga at 1.86 Å (4 O), Ga at 2.17 Å (5 O)", "other_H_Å": 6.79, "Bader_charge_e": 0.61}, {"nearest_O_Å": 1.004, "next_O_Å": 1.68, "between_those_O_Å": 2.66, "nearest_O's_metals": "In at 2.17 Å (5 O), In at 2.21 Å (5 O), In at 2.23 Å (6 O)", "other_H_Å": 6.79, "Bader_charge_e": 0.64}], "from_the_chosen_site_Å": 2.51, "film's_change": {"furthest_move": "Ga by 0.78 Å", "move_over_0.5_Å": "1 Ga", "bonds_broken": "1 In–O and 1 Ga–O", "bonds_made": "1 In–O"}, "atoms_within_3.5_Å_xyz": "In -0.09 0.47 -1.51; O 1.50 0.79 -0.28; O -1.60 -0.72 -0.68; O -0.78 0.75 1.81; Ga 0.95 1.44 1.54; Ga -0.92 -2.17 0.35; O 0.83 -2.14 0.81; O -0.92 2.24 -0.57; In -2.47 1.03 0.48; In 2.54 -0.97 0.45; H 1.01 -1.50 2.40; O 1.00 -0.64 -2.85; O 2.58 0.66 2.02", "its_own_atoms'_wavenumbers_cm⁻¹": [3333, 2968, 1228, 1118, 1029, 739, 578, 443, 413, 312, 304, 239], "formation_energy_eV": {"r²SCAN": -0.72, "HSE06": -0.41, "DD-PBE0": -0.43, "HISS": -0.49, "HSE06, relaxed": -0.42}, "to_add_for_a_free_energy_eV": {"against": "0.01 bar of H₂O", "100 °C": 0.86}, "lowest_form_of_the_other_sort": {"it_is": "a whole molecule", "its_anions": [{"atom": "O", "its_metals_(and_how_many_O_each_has)": "Ga at 2.05 Å (5 O)", "Bader_charge_e": -1.26}], "hydrogen": [{"nearest_O_Å": 1.006, "next_O_Å": 1.56, "between_those_O_Å": 2.53, "nearest_O's_metals": "Ga at 2.05 Å (5 O)", "other_H_Å": 1.548, "Bader_charge_e": 0.65}, {"nearest_O_Å": 0.973, "next_O_Å": 1.99, "between_those_O_Å": 2.91, "nearest_O's_metals": "Ga at 2.05 Å (5 O)", "other_H_Å": 1.548, "Bader_charge_e": 0.6}], "from_the_chosen_site_Å": 2.5, "film's_change": {"furthest_move": "Ga by 0.24 Å"}, "atoms_within_3.5_Å_xyz": "O 0.00 0.00 0.00; H -0.57 0.76 -0.20; H 0.06 -0.48 -0.88; Ga -0.37 -1.06 1.72; O 0.18 -0.70 -2.42; O 0.10 0.61 2.60; O 0.57 -2.45 1.01; O -2.19 -0.52 1.60; O -1.37 2.21 -1.31; O 1.84 2.02 -1.05; O 2.64 -0.08 1.52; Ga 2.75 1.44 0.53; O 2.63 -1.09 -1.37; O -2.64 -0.99 -1.50; In 2.58 -2.02 0.61; In 1.88 0.54 -2.70; Ga -1.57 -0.66 -2.92; Ga 0.34 2.96 -1.66", "its_own_atoms'_wavenumbers_cm⁻¹": [3586, 2929, 1671, 943, 749, 574, 416, 259, 215], "formation_energy_eV": {"r²SCAN": -0.54, "HSE06": -0.24, "DD-PBE0": -0.26, "HISS": -0.34, "HSE06, relaxed": -0.24}, "to_add_for_a_free_energy_eV": {"against": "0.01 bar of H₂O", "100 °C": 0.85}}}], "two_hydroxyls_over_the_whole_molecule_eV": {"r²SCAN": -0.18, "HSE06": -0.17, "DD-PBE0": -0.17, "HISS": -0.15, "HSE06, relaxed": -0.17}, "note_on_the_runs": "A run of rough relaxations has up to four, with the time of all and the steps of the longest.", "run_times": ["rough r²SCAN relaxations of a search, in our DFT code, 47 runs (180 to 183 atoms): 167 to 2,885 s each on 4 vCPUs (AMD EPYC, Intel Xeon).", "relaxations with a learned potential, and not DFT (183 atoms): 7 s on one shared H100.", "r²SCAN relaxation and single point, in our DFT code, 3 runs (180 to 183 atoms): 283 to 379 s each on 8 vCPUs (AMD EPYC, Intel Xeon).", "single points in HSE06, DD-PBE0, HISS, with the search for lower states, in our DFT code, 2 runs (183 atoms): 40 to 43 s each on one H100.", "HSE06 relaxation and single point, in our DFT code, 2 runs (183 atoms): 24 to 26 s each on one H100.", "r²SCAN force constants by finite differences, in our DFT code, 3 runs (180 to 183 atoms): 598 to 2,341 s each on 8 vCPUs (AMD EPYC 9755, Intel Xeon).", "the molecule H₂O in each method, with its modes, in our DFT code (3 atoms): 270 s on 8 vCPUs (AMD EPYC).", "rough r²SCAN relaxations of a search, in our DFT code (180 atoms): 38 s on 8 vCPUs (AMD EPYC).", "single points in HSE06, DD-PBE0, HISS, with the search for lower states, in our DFT code (180 atoms): 824 s on 16 vCPUs (AMD EPYC).", "HSE06 relaxation and single point, in our DFT code (180 atoms): 433 s on 16 vCPUs (AMD EPYC).", "single points in r²SCAN, HSE06, DD-PBE0, HISS, with the search for lower states, in our DFT code (180 atoms): 4,662 s on 32 vCPUs (Intel Xeon).", "single points in HSE06, with the search for lower states, in our DFT code (180 atoms): 46 s on one H100."]}